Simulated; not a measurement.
{"title": "First ligand exchange, on 4H-SiC(0001), with one OH on each top Si atom: WF₆ binds at O–H and loses F as HF", "sort": "first ligand exchange", "process": "Steps of this sort occur in a precursor's half-cycle of atomic layer deposition. These molecules and this surface are one of many combinations that were calculated for comparison, and need not be a working process.", "equation": "O–H* + WF₆ → O–WF₅* + HF", "notation": "A star marks what is bound to the surface.", "surface": "4H-SiC(0001), with one OH on each top Si atom", "molecules": ["WF₆, tungsten hexafluoride", "HF, hydrogen fluoride"], "series": [{"series": "on several surfaces: WF₆ binds at X–H and loses F as HF", "what_changes": "the surface", "here": "4H-SiC(0001), with one OH on each top Si atom"}], "method": {"slab": "The slab was cut from the bulk crystal, with 4 bilayers and an H-capped back. The lowest bilayer and its H are held. The best arrangements from annealing with the learned potential PET-MAD-S were at most 0.01 eV lower in DFT. The cell has r²SCAN+rVV10's own lattice constants. The full, ordered layer is an idealised ending. It ends on a hexagonally stacked bilayer, which is one of this polytype's two sorts of terrace. For this record DFT relaxed all but the 36 held atoms of the slab's 132 (Si₄₈C₄₈H₂₄O₁₂), in a periodic cell of 10.65 by 10.65 Å at 120° (0.98 nm²) that is 27.5 Å high.", "dft": "Plane-wave PAW DFT in our DFT code, with a cutoff of 570 eV (around which the plane waves fade out), the Γ point alone, Gaussian smearing of 0.01 eV and a dipole correction. Each gas is one molecule in a box, at the same cutoff. Structures were converged on r²SCAN+rVV10's own forces, to 0.03 eV/Å unless a doubt says otherwise, by our optimiser, in which a learned potential only chooses the next point. Each energy is then a single point with a search for lower electronic states, magnetic ones included. The values in HSE06-D3(BJ), rev-vdW-DF2 and RPBE are such single points on r²SCAN+rVV10's structures, and not those methods' own minima or saddles. RPBE has no dispersion term, so can put a state that dispersion binds, as it does a large adsorbed molecule, far too high.", "search": "Paths were searched with the potential PET-MAD (PET-MAD-S 1.6, learned from r²SCAN without spin), with D3(BJ) added. From 12 choices of reacting atoms it relaxed 202 poses with the bonds half made, tried to climb from 32 of them to saddles, and drove the bonds from 20 other starts, and found 11 paths, repeats included. The choices were of these sorts: at an OH bonded to one Si, with that group's own hydrogen; at an OH bonded to one Si, with the proton of a neighbour, an OH bonded to one Si; at an OH bonded to one Si, with that group's own hydrogen, from a start that also touches an OH bonded to one Si. A second learned potential made 156 further searches for saddles and relaxed 200 poses of the adsorbed gas. 6 of the lowest paths were then tried in DFT. The record gives one that runs downhill from the gas if there is one, and otherwise the lowest, preferring those without side reactions. Each saddle has a negative curvature in DFT, and was followed down on both sides. A lower path, or another reaction altogether, may exist. Any barrier between the gas and the path's start wasn't searched for in DFT.", "clusters": "A value “on a cluster” is the slab's in HSE06-D3(BJ), plus the named method's less HSE06-D3(BJ)'s on CH8F6O2Si2W, which is cut from each structure around the reacting atoms, with H on its 6 cut bonds. A gas is its own cluster. Those runs are our DFT code's, all-electron and scalar-relativistic, with the functionals in x2c-TZVPPall with added diffuse functions, and with no counterpoise correction. Whatever the cluster leaves out, such as most of a molecule's binding by dispersion, stays the hybrid's. As a test of the cut, the change from r²SCAN+rVV10 to HSE06-D3(BJ) in the barrier differs by 0.01 eV between cluster and slab, or 2% of that value.", "zero_point_terms": "They are harmonic, from the vibrations of 13 atoms at and around the reacting bonds, with all the others held. Each is for r²SCAN+rVV10's own states, and needn't suit a method whose value is between others.", "warnings": "The optimiser's points go through the program's interface for dynamics, which can warn of a trajectory's energy whenever the search jumps to an unrelated structure. A real change of electronic state at a given structure shows against its single point, and is then listed as a doubt."}, "known_errors": ["This sort of step missed our check against measurements. Against 4 measured apparent activation energies, of silanes with silica's OH and of water with Al–CH₃, with zero-point terms added, r²SCAN+rVV10 was off by 0.27 eV on average (31% of their mean size), and too low in 2. On the same structures the error was 0.26 eV (30%) in HSE06-D3(BJ), 0.28 eV (33%) in rev-vdW-DF2, 0.48 eV (56%) in RPBE. Of 5 differences over 0.3 eV between those cases, r²SCAN+rVV10 had the right sign in 3, and was off by 0.45 eV (55%) on average. One reference was measured in supercritical CO₂, and one is our slope through two measured rates. No barrier of a metal precursor, or on a nitride, was checked. As a rough test of energies, one molecule's ligand exchanges in r²SCAN+rVV10 released this share of a whole cycle's measured heat, which includes the film's condensation: 72% for Al₂O₃.", "In 97 random steps of this kind, searched with one potential, a second search with twice the tries found a path more than 0.1 eV lower, or one with no barrier, in 16, where barriers averaged 0.9 eV. Three slower ones hadn't ended, and neither search can find a mechanism that wasn't among its routes.", "On our structures, mostly of non-metals, VASP's single points repeated 133 of r²SCAN+rVV10's barriers to 0.008 eV on average (1% of their mean size), and 159 reaction energies to 0.012 eV (1%). A finer k-mesh moved such values by under 0.01 eV on average (under 1%), and by 0.17 eV at most.", "Energies are electronic ones, extrapolated to no smearing, with no zero-point, thermal or entropy terms and no spin–orbit coupling. They hold for this slab and coverage, and the slab's size wasn't varied for this case."], "doubts": ["Some of these results are doubtful; see the notes after them."], "reacting_bonds": {"site_and_mechanism": "at an OH bonded to one Si, with the proton of a neighbour, an OH bonded to one Si", "bonds_to_form": ["H124–F135", "W133–O113"], "bonds_to_break": ["O123–H124"], "pairs_that_the_search_drew_together": ["H114–O123"], "bonds_free_to_break_or_stay": ["W133–F135", "O113–H114"]}, "outcome": "Two saddles were found on the path.", "values": [{"quantity": "barrier", "definition": "The energy of saddle 1 less that of the adsorbed complex. It's the path's largest rise from a minimum to a later saddle. The path itself starts 0.05 eV above the latter, and no barrier between those two was calculated.", "eV": {"r²SCAN+rVV10": 0.8, "HSE06-D3(BJ)": 0.97, "rev-vdW-DF2": 0.96, "RPBE": 1.88, "ωB97M-V on a cluster": 0.94}, "agreement": "The slab's 3 methods with dispersion span 0.17 eV, or 21% of r²SCAN+rVV10's value.", "zero_point_term_to_add_eV": {"r²SCAN+rVV10": -0.06}}, {"quantity": "saddle's energy from the gas", "definition": "The energy of saddle 1 less that of the reactants apart. It's negative where the saddle lies below the gas's level.", "eV": {"r²SCAN+rVV10": 0.49, "HSE06-D3(BJ)": 0.63, "rev-vdW-DF2": 0.75, "RPBE": 2.04, "ωB97M-V on a cluster": 0.62}, "agreement": "The slab's 3 methods with dispersion agree on the sign, and span 0.26 eV, or 53% of r²SCAN+rVV10's value. RPBE, without dispersion, has the same sign as r²SCAN+rVV10.", "zero_point_term_to_add_eV": {"r²SCAN+rVV10": -0.05}}, {"quantity": "reverse barrier, out of an earlier well", "definition": "The energy of saddle 1 less that of intermediate 2. It's the largest such rise on the way back from the path's end. In HSE06-D3(BJ) and RPBE, another of the path's saddles or minima gives a larger value, which is the one given. Intermediate 2 comes before the step's own change is complete, and from the path's end back to it the largest rise is only 0.16 eV in r²SCAN+rVV10.", "eV": {"r²SCAN+rVV10": 0.81, "HSE06-D3(BJ)": 0.9, "rev-vdW-DF2": 0.77, "RPBE": 0.98, "ωB97M-V on a cluster": 0.85}, "agreement": "The slab's 3 methods with dispersion span 0.13 eV, or 16% of r²SCAN+rVV10's value.", "zero_point_term_to_add_eV": {"r²SCAN+rVV10": -0.07}}, {"quantity": "largest rise", "definition": "Each method's own largest rise from one state to a later one, between the reactants and the products, among the states that it calculated. In r²SCAN+rVV10 it's from the adsorbed complex to saddle 1.", "eV": {"r²SCAN+rVV10": 0.8, "HSE06-D3(BJ)": 0.97, "rev-vdW-DF2": 0.96, "RPBE": 2.04, "ωB97M-V on a cluster": 0.94}, "agreement": "The slab's 3 methods with dispersion span 0.17 eV, or 21% of r²SCAN+rVV10's value.", "zero_point_term_to_add_eV": {"r²SCAN+rVV10": -0.06}}, {"quantity": "adsorption energy", "definition": "The energy of intermediate 2 less that of the reactants apart. It's negative where the gas binds. The value includes a change of the surface's own, in which O113–H114 parted. But that state lies past the path's highest saddle, so it isn't the one in which the gas first binds. Only places near the reacting sites were searched.", "eV": {"r²SCAN+rVV10": -0.32, "HSE06-D3(BJ)": -0.2, "rev-vdW-DF2": -0.02, "RPBE": 1.4, "ωB97M-V on a cluster": -0.23}, "agreement": "The slab's 3 methods with dispersion agree on the sign, and span 0.30 eV, or 94% of r²SCAN+rVV10's value. RPBE, without dispersion, has the opposite sign to r²SCAN+rVV10.", "zero_point_term_to_add_eV": {"r²SCAN+rVV10": 0.03}}, {"quantity": "reaction energy", "definition": "The energy of the products apart less that of the reactants apart. It's negative where the step releases energy. The surface after was relaxed from this path's end, and may not be in its lowest form.", "eV": {"r²SCAN+rVV10": 0.11, "HSE06-D3(BJ)": -0.05, "rev-vdW-DF2": 0.23, "RPBE": 0.93, "ωB97M-V on a cluster": 0.01}, "agreement": "The slab's 3 methods with dispersion disagree on the sign, and span 0.28 eV, or 255% of r²SCAN+rVV10's value. RPBE, without dispersion, has the same sign as r²SCAN+rVV10.", "zero_point_term_to_add_eV": {"r²SCAN+rVV10": -0.08}}, {"quantity": "reaction energy before anything leaves", "definition": "The energy of the path's end less that of the reactants apart.", "eV": {"r²SCAN+rVV10": -0.22, "HSE06-D3(BJ)": -0.26, "rev-vdW-DF2": 0.01, "RPBE": 1.06, "ωB97M-V on a cluster": -0.2}, "agreement": "The slab's 3 methods with dispersion lie on both sides of zero, and span 0.27 eV, or 123% of r²SCAN+rVV10's value. RPBE, without dispersion, has the opposite sign to r²SCAN+rVV10.", "zero_point_term_to_add_eV": {"r²SCAN+rVV10": 0.01}}, {"quantity": "desorption energy of what leaves", "definition": "The energy of the products apart less that of the path's end. It includes the surface's relaxation afterwards, and no barrier to it was searched for.", "eV": {"r²SCAN+rVV10": 0.33, "HSE06-D3(BJ)": 0.21, "rev-vdW-DF2": 0.22, "RPBE": -0.13, "ωB97M-V on a cluster": 0.21}, "agreement": "The slab's 3 methods with dispersion agree on the sign, and span 0.12 eV, or 36% of r²SCAN+rVV10's value. RPBE, without dispersion, has the opposite sign to r²SCAN+rVV10.", "zero_point_term_to_add_eV": {"r²SCAN+rVV10": -0.09}}], "rate_constants": {"about": "log₁₀ of rates in s⁻¹ over one saddle at one site, by harmonic transition-state theory. Each takes its method's energies, and r²SCAN+rVV10's quantum vibrations of the atoms that the zero-point terms cover, with those under 50 cm⁻¹ raised to that. The spread is that of the methods with dispersion. It isn't the whole error, since tunnelling, other paths, anharmonic motion and the other atoms' entropy are left out. None is given where a barrier is too low for the theory, or from a molecule that the method binds by under 3kT. They haven't been checked against measurements, and aren't rates of growth or etching.", "tables": [{"of": "From the gas over saddle 1. It's for a free site and an ideal gas at 1 Torr, and holds while adsorbed molecules mostly desorb again. None is given where they would mostly fill the site.", "rates": [{"celsius": 100, "log10_per_second": {"r²SCAN+rVV10": -6.4, "HSE06-D3(BJ)": -8.3, "rev-vdW-DF2": -9.9, "RPBE": -27.3, "ωB97M-V on a cluster": -8.1}, "spread_in_decades": 3.5}, {"celsius": 200, "log10_per_second": {"r²SCAN+rVV10": -5.0, "HSE06-D3(BJ)": -6.6, "rev-vdW-DF2": -7.9, "RPBE": -21.6, "ωB97M-V on a cluster": -6.5}, "spread_in_decades": 2.9}, {"celsius": 300, "log10_per_second": {"r²SCAN+rVV10": -4.2, "HSE06-D3(BJ)": -5.4, "rev-vdW-DF2": -6.5, "RPBE": -17.8, "ωB97M-V on a cluster": -5.3}, "spread_in_decades": 2.3}, {"celsius": 400, "log10_per_second": {"r²SCAN+rVV10": -3.5, "HSE06-D3(BJ)": -4.6, "rev-vdW-DF2": -5.5, "RPBE": -15.2, "ωB97M-V on a cluster": -4.5}, "spread_in_decades": 2.0}]}, {"of": "From the adsorbed complex over saddle 1. The molecule can desorb instead, so this doesn't rank gases by how readily they react.", "rates": [{"celsius": 100, "log10_per_second": {"r²SCAN+rVV10": 0.9, "HSE06-D3(BJ)": -1.4, "rev-vdW-DF2": -1.3, "RPBE": null, "ωB97M-V on a cluster": -1.0}, "spread_in_decades": 2.3}, {"celsius": 200, "log10_per_second": {"r²SCAN+rVV10": 2.9, "HSE06-D3(BJ)": 1.1, "rev-vdW-DF2": 1.2, "RPBE": null, "ωB97M-V on a cluster": 1.4}, "spread_in_decades": 1.8}, {"celsius": 300, "log10_per_second": {"r²SCAN+rVV10": 4.2, "HSE06-D3(BJ)": 2.7, "rev-vdW-DF2": 2.8, "RPBE": null, "ωB97M-V on a cluster": 2.9}, "spread_in_decades": 1.5}, {"celsius": 400, "log10_per_second": {"r²SCAN+rVV10": 5.1, "HSE06-D3(BJ)": 3.8, "rev-vdW-DF2": 3.9, "RPBE": null, "ωB97M-V on a cluster": 4.0}, "spread_in_decades": 1.3}]}, {"of": "Backwards from intermediate 2 over saddle 1. In HSE06-D3(BJ) and RPBE another saddle or minimum gives a larger rise, so there the step is probably slower.", "rates": [{"celsius": 100, "log10_per_second": {"r²SCAN+rVV10": 3.3, "HSE06-D3(BJ)": null, "rev-vdW-DF2": 3.7, "RPBE": null, "ωB97M-V on a cluster": 2.7}}, {"celsius": 200, "log10_per_second": {"r²SCAN+rVV10": 5.5, "HSE06-D3(BJ)": null, "rev-vdW-DF2": 5.8, "RPBE": null, "ωB97M-V on a cluster": 5.0}}, {"celsius": 300, "log10_per_second": {"r²SCAN+rVV10": 6.9, "HSE06-D3(BJ)": null, "rev-vdW-DF2": null, "RPBE": null, "ωB97M-V on a cluster": null}}, {"celsius": 400, "log10_per_second": {"r²SCAN+rVV10": 7.9, "HSE06-D3(BJ)": null, "rev-vdW-DF2": null, "RPBE": null, "ωB97M-V on a cluster": null}}]}]}, "notes": ["Where two minima follow each other on the path, the saddle between them wasn't located. They can differ in conformation or in bonding.", "A separate search over sites and conformers found no product of this equation alone that lies more than 0.05 eV below this path's."], "states": {"about": "All of these are r²SCAN+rVV10's, unless a key names another method. An atom's number is its place in the cell, and a bonded neighbour is any atom within about 1.3 times the sum of the covalent radii, which at a saddle can be a mere contact. Energies count from the surface before the step, with any arriving gas far away. An imaginary wavenumber is from DFT's curvature along a direction that the optimiser's model gave, so its size is a lower limit. Stiff vibrations are the harmonic ones above 1300 cm⁻¹, of the atoms around the reacting bonds alone. A slab's gap and edges are those of the whole thin slab at its k-points, surface states and underside included, so they aren't the material's own. Where a molecule has no bound empty level, its LUMO is a state of its box. The dipole is the whole cell's, and is positive where its positive end is on top.", "in_order": [{"state": "the surface before the step", "is": "a minimum", "lengths_Å": {"O123–H124": 0.97, "H114–O123": 2.14, "O113–H114": 0.97}, "stiff_vibrations_per_cm": [3674, 3687], "bonded_neighbours_Å": {"O113": "H114 0.97, Si87 1.65", "H114": "O113 0.97", "O123": "H124 0.97, Si92 1.65", "H124": "O123 0.97"}, "bader_charges_e": {"O113": -1.46, "H114": 0.63, "O123": -1.46, "H124": 0.63}, "gap_eV": {"r²SCAN+rVV10": 2.78, "HSE06-D3(BJ)": 3.37}, "band_edges_from_the_vacuum_eV": {"r²SCAN+rVV10": {"highest_filled": -5.79, "lowest_empty": -3.0}, "HSE06-D3(BJ)": {"highest_filled": -6.28, "lowest_empty": -2.91}}, "dipole_e_Å": -0.86}, {"state": "the arriving gas", "is": "a molecule of WF₆", "lengths_Å": {"W133–F135": 1.84}, "bonded_neighbours_Å": {"W133": "F139 1.84, F138 1.84, F137 1.84, F134 1.84, F135 1.84, F136 1.84", "F135": "W133 1.84"}, "bader_charges_e": {"W133": 3.51, "F135": -0.58}, "homo_lumo_gap_eV": {"r²SCAN+rVV10": 5.94, "HSE06-D3(BJ)": 7.39}}, {"state": "the adsorbed complex", "is": "a minimum off the path, the lowest that was found with the gas whole, which may lie at another site", "energy_eV": -0.31, "lengths_Å": {"W133–F135": 1.84, "F135–H126": 2.19, "F138–H112": 2.29}, "stiff_vibrations_per_cm": [3670, 3687], "bonded_neighbours_Å": {"H112": "O111 0.97", "H126": "O125 0.97", "W133": "F134 1.84, F136 1.84, F137 1.84, F139 1.84, F138 1.84, F135 1.84", "F135": "W133 1.84", "F138": "W133 1.84"}, "bader_charges_e": {"H112": 0.63, "H126": 0.63, "W133": 3.51, "F135": -0.59, "F138": -0.59, "sum over the atoms from the gas": -0.01}, "gap_eV": {"r²SCAN+rVV10": 0.47, "HSE06-D3(BJ)": 1.23}, "dipole_e_Å": -0.84}, {"state": "the path's start", "is": "a minimum", "energy_eV": -0.26, "lengths_Å": {"H124–F135": 4.42, "W133–O113": 3.87, "O123–H124": 0.97, "H114–O123": 2.09, "W133–F135": 1.84, "O113–H114": 0.97}}, {"state": "saddle 1", "is": "a saddle", "energy_eV": 0.49, "lengths_Å": {"H124–F135": 2.27, "W133–O113": 2.06, "O123–H124": 0.98, "H114–O123": 1.28, "W133–F135": 1.89, "O113–H114": 1.16}, "angles_deg": {"O123–H124–F135": 101, "W133–F135–H124": 120, "F135–W133–O113": 85, "H114–O113–W133": 96}, "imaginary_wavenumber_per_cm": 330, "stiff_vibrations_per_cm": [1677, 3600], "bonded_neighbours_Å": {"O113": "H114 1.16, Si87 1.75, W133 2.06", "H114": "O113 1.16", "O123": "H124 0.98, Si92 1.69", "H124": "O123 0.98", "W133": "F134 1.82, F135 1.89, F137 1.89, F139 1.89, F136 1.90, F138 1.92, O113 2.06", "F135": "W133 1.89"}, "bader_charges_e": {"O113": -1.42, "H114": 0.64, "O123": -1.42, "H124": 0.67, "W133": 3.46, "F135": -0.6}, "gap_eV": {"r²SCAN+rVV10": 1.68, "HSE06-D3(BJ)": 2.49}, "dipole_e_Å": -1.44}, {"state": "intermediate 1", "is": "a minimum", "energy_eV": -0.16, "lengths_Å": {"H124–F135": 2.67, "W133–O113": 1.88, "O123–H124": 1.04, "H114–O123": 1.03, "W133–F135": 1.96, "O113–H114": 2.65}}, {"state": "intermediate 2", "is": "a minimum", "energy_eV": -0.32, "lengths_Å": {"H124–F135": 1.41, "W133–O113": 1.88, "O123–H124": 1.04, "H114–O123": 1.02, "W133–F135": 1.98, "O113–H114": 4.22}, "stiff_vibrations_per_cm": [1661, 2464, 2807], "bonded_neighbours_Å": {"O113": "Si87 1.68, W133 1.88", "H114": "O123 1.02", "O123": "H114 1.02, H124 1.04, Si92 1.74", "H124": "O123 1.04", "W133": "F134 1.84, F137 1.88, F136 1.92, F138 1.92, F139 1.93, F135 1.98, O113 1.88", "F135": "W133 1.98"}, "bader_charges_e": {"O113": -1.37, "H114": 0.68, "O123": -1.44, "H124": 0.7, "W133": 3.45, "F135": -0.67}, "gap_eV": {"r²SCAN+rVV10": 2.05, "HSE06-D3(BJ)": 2.85}, "dipole_e_Å": -1.57}, {"state": "saddle 2", "is": "a saddle", "energy_eV": -0.06, "lengths_Å": {"H124–F135": 0.97, "W133–O113": 1.86, "O123–H124": 1.54, "H114–O123": 0.98, "W133–F135": 2.75, "O113–H114": 4.18}, "angles_deg": {"O123–H124–F135": 173, "W133–F135–H124": 94, "F135–W133–O113": 91, "H114–O113–W133": 88}, "imaginary_wavenumber_per_cm": 106, "stiff_vibrations_per_cm": [3112, 3412], "bonded_neighbours_Å": {"O113": "Si87 1.71, W133 1.86", "H114": "O123 0.98", "O123": "H114 0.98, Si92 1.67", "H124": "F135 0.97", "W133": "F137 1.84, F134 1.84, F139 1.86, F138 1.87, F136 1.89, O113 1.86", "F135": "H124 0.97"}, "bader_charges_e": {"O113": -1.32, "H114": 0.65, "O123": -1.46, "H124": 0.74, "W133": 3.43, "F135": -0.76}, "gap_eV": {"r²SCAN+rVV10": 1.66, "HSE06-D3(BJ)": 2.43}, "dipole_e_Å": -1.44}, {"state": "the path's end", "is": "a minimum", "energy_eV": -0.22, "lengths_Å": {"H124–F135": 0.94, "W133–O113": 1.85, "O123–H124": 1.76, "H114–O123": 0.98, "W133–F135": 3.58, "O113–H114": 4.21}, "stiff_vibrations_per_cm": [3476, 3615], "bonded_neighbours_Å": {"O113": "Si87 1.71, W133 1.85", "H114": "O123 0.98", "O123": "H114 0.98, Si92 1.66", "H124": "F135 0.94", "W133": "F137 1.83, F139 1.84, F134 1.85, F138 1.86, F136 1.88, O113 1.85", "F135": "H124 0.94"}, "bader_charges_e": {"O113": -1.31, "H114": 0.64, "O123": -1.46, "H124": 0.73, "W133": 3.44, "F135": -0.76}, "gap_eV": {"r²SCAN+rVV10": 1.6, "HSE06-D3(BJ)": 2.41}, "dipole_e_Å": -1.46}, {"state": "the surface after the step", "is": "a minimum", "lengths_Å": {"W133–O113": 1.85, "H114–O123": 0.97, "O113–H114": 3.95}, "stiff_vibrations_per_cm": [3696], "bonded_neighbours_Å": {"O113": "Si87 1.72, W133 1.85", "H114": "O123 0.97", "O123": "H114 0.97, Si92 1.64", "W133": "F137 1.83, F139 1.84, F134 1.86, F138 1.86, F136 1.88, O113 1.85"}, "bader_charges_e": {"O113": -1.3, "H114": 0.63, "O123": -1.46, "W133": 3.44}, "gap_eV": {"r²SCAN+rVV10": 1.5, "HSE06-D3(BJ)": 2.31}, "band_edges_from_the_vacuum_eV": {"r²SCAN+rVV10": {"highest_filled": -6.58, "lowest_empty": -5.08}, "HSE06-D3(BJ)": {"highest_filled": -7.1, "lowest_empty": -4.79}}, "dipole_e_Å": -1.3}, {"state": "the leaving gas", "is": "a molecule of HF", "lengths_Å": {"H124–F135": 0.92}, "stiff_vibrations_per_cm": [4091], "bonded_neighbours_Å": {"H124": "F135 0.92", "F135": "H124 0.92"}, "bader_charges_e": {"H124": 0.72, "F135": -0.72}, "homo_lumo_gap_eV": {"r²SCAN+rVV10": 9.74, "HSE06-D3(BJ)": 10.74}}]}, "structures": {"about": "Positions in Å of the reacting groups and the atoms that hold them, with the vacuum along +z. The slab is periodic in its plane, so two bonded atoms may be printed a cell apart. The minima and saddles are r²SCAN+rVV10's.", "the path's start": "Si87 -5.32 9.20 15.26; Si92 -7.98 7.71 15.26; O113 -5.24 9.12 16.91; H114 -6.05 8.74 17.29; O123 -7.87 7.78 16.91; H124 -8.67 8.16 17.32; W133 -4.62 9.94 20.65; F134 -3.59 9.18 21.96; F135 -5.70 10.72 19.38; F136 -3.47 11.36 20.52; F137 -5.58 10.80 21.96; F138 -3.63 9.05 19.37; F139 -5.78 8.51 20.71", "saddle 1": "Si87 -5.36 9.21 15.31; Si92 -8.00 7.70 15.17; O113 -5.71 9.04 17.02; H114 -6.72 8.48 17.00; O123 -7.81 7.82 16.85; H124 -8.56 8.21 17.35; W133 -5.55 9.15 19.07; F134 -5.33 9.14 20.87; F135 -7.43 9.21 19.04; F136 -4.02 10.22 18.69; F137 -6.06 10.96 19.25; F138 -4.02 7.99 18.97; F139 -6.17 7.37 19.14", "saddle 2": "Si87 -5.33 9.23 15.31; Si92 -8.01 7.68 15.25; O113 -5.34 9.24 17.02; H114 -8.88 7.03 17.17; O123 -8.11 7.58 16.92; H124 -8.15 8.54 18.12; W133 -5.35 9.25 18.88; F134 -5.62 9.21 20.70; F135 -8.10 9.09 18.92; F136 -3.94 10.49 19.02; F137 -6.30 10.83 18.95; F138 -3.85 8.17 19.08; F139 -6.17 7.59 18.89", "the path's end": "Si87 -5.32 9.23 15.31; Si92 -8.02 7.68 15.26; O113 -5.27 9.24 17.02; H114 -8.84 7.01 17.18; O123 -8.10 7.60 16.92; H124 -8.58 8.65 18.24; W133 -5.26 9.24 18.88; F134 -5.23 9.23 20.73; F135 -8.84 9.15 19.00; F136 -3.91 10.54 18.97; F137 -6.47 10.60 19.04; F138 -3.89 7.99 19.00; F139 -6.46 7.85 18.99"}, "notes_on_the_results": {"doubts": ["Another proposed path, which might be lower, came to nothing in DFT. The path has a hump, at which no saddle was found."]}, "run_times": ["search for the step's paths with the learned potential PET-MAD and D3(BJ) (139 atoms): 9,230 s on 16 vCPUs (AMD EPYC).", "first guesses at the step's saddles with the learned potential PET-MAD and D3(BJ) (139 atoms): 549 s on 16 vCPUs (AMD EPYC).", "searches for saddles and their ends with a learned potential, and not DFT, 3 runs (139 atoms): 36 to 272 s each on one shared H100.", "turning groups about their bonds, with no energies: 3 s on 4 vCPUs (AMD EPYC).", "relaxations with a learned potential, and not DFT, 2 runs (137 to 139 atoms): 30 to 68 s each on one shared H100.", "checks of the proposed structures with the learned potential PET-MAD and D3(BJ), 2 runs (139 atoms): 56 to 2,849 s each on 8 vCPUs (AMD EPYC).", "r²SCAN+rVV10 relaxation in our DFT code, with the learned potential PET-MAD choosing the steps, 10 runs (132 to 139 atoms): 35 to 96 s each on 16 vCPUs (AMD EPYC, Intel Xeon).", "r²SCAN+rVV10 single point in our DFT code, with a search for lower electronic states, 16 runs (132 to 139 atoms): 53 to 159 s each on 16 vCPUs (AMD EPYC, AMD EPYC 9755, Intel Xeon).", "r²SCAN+rVV10 relaxation of a molecule in our DFT code, with the learned potential PET-MAD choosing the steps, 2 runs (2 to 7 atoms): 18 to 19 s each on 8 vCPUs (AMD EPYC).", "r²SCAN+rVV10 single point of a molecule in our DFT code, with a search for lower electronic states, 2 runs (2 to 7 atoms): 19 to 31 s each on 8 vCPUs (AMD EPYC).", "r²SCAN+rVV10 search for saddles and their ends in our DFT code, with the learned potential PET-MAD choosing the steps (139 atoms): 7,446 s on 16 vCPUs (Intel Xeon).", "search for the lowest product with the learned potential PET-MAD and D3(BJ) (139 atoms): 912 s on 16 vCPUs (AMD EPYC).", "rev-vdW-DF2 single point of a molecule in our DFT code, with a search for lower electronic states, 2 runs (2 to 7 atoms): 13 to 14 s each on 8 vCPUs (AMD EPYC).", "RPBE single point of a molecule in our DFT code, with a search for lower electronic states, 2 runs (2 to 7 atoms): 11 to 18 s each on 8 vCPUs (AMD EPYC, Intel Xeon).", "HSE06-D3(BJ) single point of a molecule in our DFT code, with a search for lower electronic states (7 atoms): 12 s on one H200.", "HSE06-D3(BJ) single point of a molecule in our DFT code, with a search for lower electronic states (2 atoms): 36 s on 8 vCPUs (Intel Xeon).", "rev-vdW-DF2 single point in our DFT code, with a search for lower electronic states (132 atoms): 40 s on 16 vCPUs (AMD EPYC).", "RPBE single point in our DFT code, with a search for lower electronic states (132 atoms): 53 s on 16 vCPUs (AMD EPYC).", "HSE06-D3(BJ) single point in our DFT code, with a search for lower electronic states (132 atoms): 14 s on one H100.", "rev-vdW-DF2 single points on 6 structures in our DFT code, with a search for lower electronic states (139 atoms): 394 s on 16 vCPUs (Intel Xeon).", "RPBE single points on 6 structures in our DFT code, with a search for lower electronic states (139 atoms): 264 s on 16 vCPUs (Intel Xeon).", "HSE06-D3(BJ) single points on 6 structures in our DFT code, with a search for lower electronic states (139 atoms): 76 s on one H100.", "r²SCAN+rVV10 force constants by finite differences in our DFT code, 7 runs (132 to 139 atoms): 362 to 810 s each on 16 vCPUs (AMD EPYC, Intel Xeon).", "r²SCAN+rVV10 force constants by finite differences in our DFT code, 2 runs (2 to 7 atoms): 66 to 131 s each on 8 vCPUs (AMD EPYC, Intel Xeon).", "single points of a molecule or a capped cluster in HSE06-D3(BJ), ωB97M-V, r²SCAN+rVV10, in a triple-zeta basis, in our DFT code, 9 runs (2 to 20 atoms): 7 to 99 s each on 8 vCPUs (AMD EPYC, Intel Xeon)."]}